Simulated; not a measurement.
{"formula": "Ag2HfF8", "space_group": "P-3m1", "property": "magnetic ground state among collinear orders", "method": {"name": "r²SCAN", "program": "dft", "known_error": "On insulators without a U in our tests, it told rightly whether a magnet has a net moment or is an antiferromagnet in 124 of 135, missed measured ordered moments by 0.4 μB on average, and gave an order to 9 of 22 that really have none. Its competing phases and elements may have used any of our builds. Put on one zero, their energies agreed within 0.13 meV per atom in nine of ten, but about one magnetic run in fifty ended in another state."}, "notes": ["The moments are spins alone, and a site's is that within a sphere whose radius is about 0.4 of its atom's shortest bond."], "caution": "Some of these results are doubtful; see the notes after them.", "structure": {"cell": {"a": 6.761, "c": 4.156}, "sites": [["Ag", "2d", "1/3", "2/3", 0.262], ["Hf", "1a", 0, 0, 0], ["F", "2d", "1/3", "2/3", 0.7621], ["F", "6i", 0.1449, 0.8551, 0.2547]], "relaxed_in": "r²SCAN", "starting_structure": "a calculated one from the Alexandria database"}, "values": {"magnetic_order": "antiferromagnetic", "kind_of_order_is_decided_in_this_method": true, "net_moment_μB_per_formula_unit": 0.0, "site_moments_μB": {"Ag": [0.4, -0.4]}, "list_of_orders": [{"order": "the ground state's order (spins opposed in all of the Ag–Ag pairs at 4.15 Å and none at 4.37 Å)", "energy_meV_per_magnetic_atom": -60}, {"order": "spins opposed in all of the Ag–Ag pairs at 4.15 Å and all at 4.37 Å", "energy_meV_per_magnetic_atom": -59}, {"order": "parallel spins (0.2 μB on Ag)", "energy_meV_per_magnetic_atom": -14.4}, {"order": "no moments", "energy_meV_per_magnetic_atom": 0}]}, "ground_state": {"method": "r²SCAN", "program": "dft", "energy_above_hull_meV_per_atom": 121}, "notes_on_the_results": {"notes": ["By their coarse meshes of k-points, the list's energies can be several meV off.", "In a separate calculation of its elastic constants at 0 K, a strain lowered the structure's energy, so it came out mechanically unstable. These values are for it undistorted.", "Spins are opposed in all of the Ag–Ag pairs at 4.16 Å and in none at 4.38 Å. The spins form (001) layers 2.0 to 2.2 Å apart, two up and two down. The pairs that F bridges at over 140° are Ag–F–Ag at 4.16 Å (180°), all opposed.", "This is the lowest state found from nine collinear starts. The list's distances and energies, per Ag, are from rougher runs with fewer k-points, on the structure relaxed from parallel spins. With the full k-points, and relaxed only where that promised a gain, this state lies 44 meV per Ag below parallel spins. In the list, the states at −14.4 and 0 are metals.", "Its bands and formation energy have no values with spin–orbit coupling, since the further runs for that didn't find the crystal's gap again, even without the coupling.", "The sizes of their spin moments in μB with the coupling, and in brackets without it, are: Ag 0.36 (0.37).", "Without a U, the gap in r²SCAN of a compound with moments on an open d shell can be several times too narrow."]}}